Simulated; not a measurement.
{"formula": "Ag3Au7Sn2", "space_group": "P2/m", "property": "band gap", "method": {"name": "HSE06, without phonons or spin–orbit coupling", "program": "dft", "known_error": "In our tests HSE06 closed several narrow gaps, of up to 0.3 eV, and an optical one of 0.75 eV. A zero can also be false where the real crystal has a lower symmetry."}, "values": {"band_gap_eV": 0.0, "band_gap_with_spin_orbit_eV": null}, "structure": {"cell": {"a": 3.979, "b": 4.118, "c": 14.637, "beta": 97.67}, "sites": [["Ag", "1a", 0, 0, 0], ["Ag", "2n", 0.2144, 0.5, 0.4281], ["Au", "1e", 0.5, 0.5, 0], ["Au", "2m", 0.2883, 0, 0.576], ["Au", "2m", 0.4293, 0, 0.8564], ["Au", "2n", 0.0752, 0.5, 0.1539], ["Sn", "2m", 0.1421, 0, 0.2858]], "relaxed_in": "r²SCAN", "starting_structure": "a calculated one from the Alexandria database"}, "ground_state": {"method": "r²SCAN", "program": "dft", "energy_above_hull_meV_per_atom": 79, "band_gap_eV": 0.0, "band_gap_with_spin_orbit_eV": 0.0, "magnetic_order": "none"}, "notes_on_the_results": {"notes": ["HSE06 with spin–orbit coupling wasn't run, since so plain a metal would have no gap with it either.", "The remaining notes are on the crystal's structure and ground state.", "The crystal's structure is within 0.1 Å of space group Cmmm."]}, "run_times": {"this_property": ["HSE06 single point with band energies (12 atoms, 72 k-points, bands at 11 k-points): 63 s on 16 vCPUs (Intel Xeon)."]}}